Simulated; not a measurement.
{"formula": "KIBr", "space_group": "I4/mmm", "property": "band gap", "method": {"name": "HSE06, without phonons or spin–orbit coupling, but for the values that name the coupling", "program": "dft", "known_error": "In our tests on 150 semiconductors to which it gave 1 to 4 eV, HSE06 missed the measured gap by 0.3 eV on average, and was up to about 1 eV too narrow in ionic ones."}, "notes": ["The change that spin–orbit coupling makes to the gap is from HSE06 made self-consistent with it.", "In our tests on 16 gaps under 4 eV, HSE06 with the coupling was 0.2 eV narrower than measured on average, and it can be 1 eV narrower in an ionic crystal.", "Coordinates of k are in the reciprocal axes of the conventional cell."], "structure": {"cell": {"a": 4.49, "c": 23.302}, "sites": [["K", "4e", 0, 0, 0.1623], ["I", "4e", 0, 0, 0.4399], ["Br", "4e", 0, 0, 0.3059]], "relaxed_in": "r²SCAN+rVV10", "starting_structure": "a calculated one, made by putting other elements into a structure from the Materials Project or the Crystallography Open Database and relaxing it with the learned potential PET-OMat"}, "values": {"band_gap_eV": 2.61, "gap_type": "indirect", "valence_top_at": "zone-boundary point k = (0.5, 0, 0.5)", "conduction_bottom_at": "zone-boundary point k = (0, 0, 1)", "least_direct_gap_eV": 2.69, "least_direct_gap_at": "zone-boundary point k = (0, 0, 1)", "band_gap_with_spin_orbit_eV": 2.38, "gap_type_with_spin_orbit": "direct, or nearly so", "least_direct_gap_with_spin_orbit_eV": 2.38}, "ground_state": {"method": "r²SCAN+rVV10", "program": "dft", "energy_above_hull_meV_per_atom": 33, "band_gap_eV": 1.94, "band_gap_with_spin_orbit_eV": 1.73, "magnetic_order": "none"}, "notes_on_the_results": {"notes": ["The remaining notes are on the crystal's structure and ground state.", "Another structure of this formula, one from Alexandria in space group C2/m, lies 9 meV per atom below the crystal."]}, "run_times": {"this_property": ["HSE06 single point with band energies, 2 runs (6 atoms): 5 s (25 k-points, bands at 2 k-points) and 16 s (49 k-points, bands at 5 k-points) on 16 vCPUs (AMD EPYC).", "HSE06+SOC single point with band energies (6 atoms, 25 k-points, bands at 2 k-points): 38 s on 16 vCPUs (AMD EPYC).", "Together these used 16 vCPU-minutes."]}}